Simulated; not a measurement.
{"formula": "La3In7", "space_group": "Cmmm", "property": "Bader charges", "method": {"name": "r²SCAN, with Bader's analysis of the density", "program": "our DFT code", "known_error": "In our tests on over 100 crystals, our DFT code's and VASP's mean charges of an element differed by 0.01 e in the median, and by about 0.3 e at most, in perchlorates, where our DFT code's match a calculation with all the electrons."}, "notes": ["Sites are numbered by element in the order of the structure's list, and are given only where an element's atoms differ by 0.05 e or more.", "A Bader charge is not an oxidation state: in a salt it's usually smaller, and in an alloy it also counts how the atoms share the space.", "Our own script averages the atoms' charges, and gives any maximum of the density on a bond between two like atoms of a non-metal or metalloid to those atoms.", "Electrons between the atoms, as in an electride, count as an atom's unless the density has a maximum there."], "structure": {"cell": {"a": 4.804, "b": 24.129, "c": 4.784}, "sites": [["La", "2a", 0, 0, 0], ["La", "4i", 0, 0.1938, 0], ["In", "2c", 0.5, 0, 0.5], ["In", "4i", 0, 0.4009, 0], ["In", "4j", 0, 0.0988, 0.5], ["In", "4j", 0, 0.3034, 0.5]], "relaxed_in": "r²SCAN", "starting_structure": "a calculated one from the Open Quantum Materials Database"}, "values": {"mean_charges_e": {"La": 1.18, "In": -0.5}, "charges_of_unlike_sites_e": {"La1": 1.23, "La2": 1.15, "In1": -0.39, "In2": -0.42, "In3": -0.45, "In4": -0.7}, "mean_basin_volumes_Å3": {"La": 24.6, "In": 29.0}}, "ground_state": {"method": "r²SCAN", "program": "our DFT code", "energy_above_hull_meV_per_atom": 55, "magnetic_order": "none"}, "run_times": {"this_property": ["Our DFT code, r²SCAN single point with Bader charges (10 atoms, 360 k-points): 36 s on 4 vCPUs (AMD EPYC)."]}}